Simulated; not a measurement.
{"formula": "Fe3O3(PO4)", "space_group": "R3m", "property": "band gap", "method": {"name": "HSE06, without phonons or spin–orbit coupling", "program": "dft", "known_error": "In our tests on 44 magnetic insulators of 3d metals, HSE06 missed the measured gap, mostly an edge of absorption, by 0.7 eV on average, and was usually too wide."}, "notes": ["Whether the gap is direct is judged in the zone of the magnetic cell, which is twice as large as the crystal's primitive cell and folds its bands.", "Excitations within a partly filled d shell can absorb light far below this gap.", "The remaining notes are on the crystal's structure and ground state.", "r²SCAN+U can choose the wrong magnetic order, or give one to a crystal that really has none."], "structure": {"cell": {"a": 8.03, "c": 6.871}, "sites": [["Fe", "9b", 0.1298, 0.8702, 0], ["P", "3a", 0, 0, 0.5922], ["O", "3a", 0, 0, 0.8223], ["O", "9b", 0.2066, 0.7934, 0.7745], ["O", "9b", 0.2283, 0.7717, 0.1966]], "relaxed_in": "r²SCAN+U (U = 2.5 eV on Fe)", "starting_structure": "a measured one from the Crystallography Open Database"}, "values": {"band_gap_eV": 3.84, "gap_type": "direct", "least_direct_gap_eV": 3.84, "sizes_of_the_largest_moments_within_atomic_spheres_μB": {"Fe": 3.89, "O": 0.13}}, "measured": ["Measured: ordered moment 4.14 μB (for Fe, at 4.5 K, by neutron diffraction, on a powder).", "Measured: ordered moment 4.3 μB (rhombohedral, non-centrosymmetric, powder, for Fe)."], "ground_state": {"method": "r²SCAN+U", "program": "dft", "energy_above_hull_meV_per_atom": 6, "band_gap_eV": 2.76, "magnetic_order": "antiferromagnetic"}, "run_times": {"this_property": ["HSE06 single point (22 atoms, 32 k-points, spin-polarised): 73 s on 16 vCPUs (AMD EPYC)."]}}